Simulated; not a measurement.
{"formula": "Sc2PtB6", "space_group": "Pbam", "property": "Bader charges", "method": {"name": "r²SCAN, with Bader's analysis of the density", "program": "our DFT code", "known_error": "In our tests on over 100 crystals, our DFT code's and VASP's mean charges of an element differed by 0.01 e in the median, and by about 0.3 e at most, in perchlorates, where our DFT code's match a calculation with all the electrons."}, "notes": ["Sites are numbered by element in the order of the structure's list, and are given only where an element's atoms differ by 0.05 e or more.", "A Bader charge is not an oxidation state: in a salt it's usually smaller, and in an alloy it also counts how the atoms share the space.", "Our own script averages the atoms' charges, and gives any maximum of the density on a bond between two like atoms of a non-metal or metalloid to those atoms.", "Electrons between the atoms, as in an electride, count as an atom's unless the density has a maximum there.", "The values leave out spin–orbit coupling."], "values": {"mean_charges_e": {"Sc": 1.63, "Pt": -0.53, "B": -0.46}, "charges_of_unlike_sites_e": {"Sc1": 1.6, "Sc2": 1.67, "B1": -0.4, "B2": -0.32, "B3": -0.66, "B4": -0.47, "B5": -0.39, "B6": -0.5}, "mean_basin_volumes_Å3": {"Sc": 9.4, "Pt": 16.3, "B": 8.8}}, "structure": {"cell": {"a": 8.959, "b": 11.251, "c": 3.489}, "sites": [["Sc", "4g", 0.0536, 0.1258, 0], ["Sc", "4g", 0.1773, 0.415, 0], ["Pt", "4g", 0.1441, 0.6816, 0], ["B", "4h", 0.0191, 0.2879, 0.5], ["B", "4h", 0.0532, 0.5627, 0.5], ["B", "4h", 0.1018, 0.9732, 0.5], ["B", "4h", 0.1359, 0.8214, 0.5], ["B", "4h", 0.2, 0.2412, 0.5], ["B", "4h", 0.2472, 0.0769, 0.5]], "relaxed_in": "r²SCAN", "starting_structure": "a calculated one from the Open Quantum Materials Database"}, "ground_state": {"method": "r²SCAN", "program": "our DFT code", "energy_above_hull_meV_per_atom": 14, "magnetic_order": "none"}, "run_times": {"this_property": ["Our DFT code, r²SCAN single point with Bader charges (36 atoms, 240 k-points): 37 s on 16 vCPUs (AMD EPYC)."]}}